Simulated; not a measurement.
{"formula": "CaZnGe", "space_group": "P-6m2", "property": "surface energy and work function", "of": {"face": "(0 0 0 1)", "terminations": ["Ca, with ZnGe at 2.14 Å beneath it as cut", "ZnGe, with Ca at 2.10 Å, ZnGe at 4.20 Å and Ca at 6.29 Å beneath it as cut"]}, "method": {"name": "r²SCAN on a slab", "program": "dft", "known_error": "In our r²SCAN tests, work functions were 0.2 eV too low on average and up to 0.7 (37 faces of 16 crystals), and five elements' mean surface energies within 21% of measurement; compounds' are untested."}, "notes": ["The surface stress is rough: in our test on one face of a metal, it went from 0.8 to 1.9 N/m with the mesh and the thickness.", "The cut breaks 19.4 Ca–Ge (3.27 Å) and 19.4 Ca–Zn (3.23 Å) bonds per nm², for the two new faces together.", "The slab's two sides differ, so its energy and stress are their means, and any pair of numbers is in the order of the terminations.", "The slab is bare and stoichiometric. A learned potential (PET-OMat) chose its cut and starting positions, from which r²SCAN relaxed it, with its middle held. A reconstruction may have been missed, and no other thickness was tried."], "caution": "The crystal's structure or ground state is in some doubt; see the notes after the results.", "values": {"mean_surface_energy_J_per_m2": 1.16, "work_function_eV": [3.21, 4.98], "mean_tensile_surface_stress_averaged_over_directions_N_per_m": -0.2, "outer_atoms_move_out_from_slab_middle_A": [{"Ca": -0.2}, {"Ge": -0.21, "Zn": -0.01}]}, "structure": {"cell": {"a": 4.229, "c": 12.68}, "sites": [["Ca", "1a", 0, 0, 0], ["Ca", "2g", 0, 0, 0.3347], ["Zn", "1d", "1/3", "2/3", 0.5], ["Zn", "2i", "2/3", "1/3", 0.1663], ["Ge", "1f", "2/3", "1/3", 0.5], ["Ge", "2h", "1/3", "2/3", 0.1718]], "relaxed_in": "r²SCAN", "starting_structure": "a calculated one from the Open Quantum Materials Database", "slab": {"atoms": 9, "thickness_A": 12.7, "surface_cell": {"a": 4.23, "b": 4.23, "gamma": 120.0}}}, "ground_state": {"method": "r²SCAN", "program": "dft", "energy_above_hull_meV_per_atom": 19, "magnetic_order": "none"}, "notes_on_the_results": {"notes": ["Another cut of this face gives 0.9 J/m².", "The remaining notes are on the crystal's structure and ground state.", "The crystal lies 19 meV per atom above another structure of this formula, one from the Materials Project in space group P6_3/mmc."]}, "run_times": {"this_property": ["The learned potential PET-OMat, first guess at the structure, which DFT may not use (9 atoms): 7 s on 4 vCPUs (AMD EPYC).", "The learned potential PET-OMat, screening and relaxations of candidate slabs, 3 runs (at most 112 atoms): from 65 s (1 face) to 6.0 min (13 faces) on 16 vCPUs (AMD EPYC), summing to 8.8 min.", "r²SCAN relaxation in a fixed cell, 6 runs (cell with vacuum): from 11 s (9 atoms, 81 k-points, 5 steps) to 4.6 min (54 atoms, 18 k-points, 6 steps) on 16 vCPUs, summing to 7.9 min.", "r²SCAN single point, 4 runs (9 atoms): from 23 s (169 k-points, cell with vacuum) to 3.5 min (1,235 k-points) on 4 vCPUs (Intel Xeon), summing to 6.3 min.", "r²SCAN single point, 7 runs: from 30 s (18 atoms, 624 k-points) to 2.4 min (18 atoms, 702 k-points) on 16 vCPUs, summing to 8.1 min.", "Together these used 7.0 vCPU-hours.", "These runs were for 6 cuts of its faces together."]}}